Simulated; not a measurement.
{"formula": "Nb4GeC2S", "space_group": "P-6m2", "property": "plasma frequency and Fermi velocity", "method": {"name": "r²SCAN", "program": "The DFT code and BoltzTraP2 26.3.1", "known_error": "In our tests on 28 metals, its plasma frequencies missed the measured ones by 13% in the median and were mostly too high, most of all in the magnets Fe and FeSn, at 1.7 and 2.6 times the measured."}, "notes": ["BoltzTraP2 interpolated the bands from 176 irreducible k-points. The sums over the Fermi surface are at 300 K, without spin–orbit coupling. The plasma frequency is Drude's, unscreened. All electrons are taken to have one mean free path λ, which isn't calculated. Correlations that make electrons heavier are left out."], "structure": {"cell": {"a": 3.305, "c": 11.905}, "sites": [["Nb", "2g", 0, 0, 0.3506], ["Nb", "2h", "1/3", "2/3", 0.1628], ["Ge", "1a", 0, 0, 0], ["C", "2i", "2/3", "1/3", 0.2567], ["S", "1d", "1/3", "2/3", 0.5]], "relaxed_in": "r²SCAN", "starting_structure": "a calculated one from the Open Quantum Materials Database"}, "values": {"plasma_frequency_eV": 4.71, "rms_fermi_velocity_1e5_m_per_s": 5.25, "resistivity_times_mean_free_path_1e-16_ohm_m2": 12.6, "lowest_plasma_frequency_eV": 4.65, "highest_plasma_frequency_eV": 4.73, "resistivity_times_mean_free_path_along_best_axis_1e-16_ohm_m2": 12.1, "resistivity_times_mean_free_path_along_worst_axis_1e-16_ohm_m2": 12.9}, "ground_state": {"method": "r²SCAN", "program": "dft", "energy_above_hull_meV_per_atom": 22, "magnetic_order": "none"}, "notes_on_the_results": {"notes": ["The plasma frequency is 4.73 eV in the ab plane and 4.65 along c, with a root mean square of 4.71. On their own k-mesh, these sums have 0.43 states per eV and atom at the Fermi level.", "The resistivity times λ is 12.9 × 10⁻¹⁶ Ω m² in the ab plane and 12.1 along c, with a harmonic mean of 12.6."]}, "run_times": {"this_property": ["r²SCAN single point with band energies, 2 runs (8 atoms, 576 k-points): 19 s (bands at 72 k-points) and 22 s (bands at 176 k-points) on 4 vCPUs (AMD EPYC).", "r²SCAN single point with band energies (8 atoms, 576 k-points, bands at 320 k-points): 12 s on 16 vCPUs (AMD EPYC).", "BoltzTraP2, band interpolation and Boltzmann transport, 2 runs (8 atoms, 5 bands): 6 s (72 irreducible k-points) and 8 s (176 irreducible k-points) on 4 vCPUs (AMD EPYC).", "Together these used 6.9 vCPU-minutes."]}}